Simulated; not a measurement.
{"material": "amorphous SiO₂/largely crystalline HfO₂ with an oxide layer of 50% Dy and 50% Ra", "family": "dipole layers between amorphous silica and largely crystalline hafnia", "design": {"dopant": "Dy", "codopant": "Ra", "share": 50}, "added_cations_1e14_per_cm2": {"Dy": 3.63, "Ra": 3.63}, "method": "Learned potentials made this structure. NEP89 quenched the two films, and PET-MAD relaxed them, and then, with every mass set to 25 u, melted the middle of the stack at 5000 K, held it at 3200 K for 4.5 ps, cooled it to 1400 K in 9 ps and then to 100 K, and relaxed it. r²SCAN in our DFT code at 500 eV (PAW, Γ point, dipole correction) then relaxed it for up to 12 steps, towards 0.12 eV/Å. Atoms tagged 0 stayed where the potentials put them, and those tagged 2 moved as one body. The undoped stacks' and crystalline oxides' values were calculated beforehand in our DFT code, with the same PAW files. A threshold shift is the vacuum step of a blank, which is the same stack with a layer of HfO₂, less this stack's. The learned potential is poor for open 4f shells, so it melted Y in place of Dy, and only the DFT relaxation tells the two apart. There Dy is trivalent, with its 4f electrons held in the core, so their levels are left out of the gap.", "check_against_measurements": "This method missed its check: for six elements, differences between mean shifts were 0.32 V off, where 0.25 was allowed and predicting no change gives 0.44. That supports a large change's direction, and not its size. The other quantities are unchecked. Measured with Dy alone, in other stacks: about −0.25 V from a 1 nm cap, of which an unknown share reached the interface (Van Elshocht et al., Journal of Vacuum Science and Technology B 27, 209, 2009). No measured shift was compared for Ra.", "limits": "There is no silicon channel, gate metal or fixed charge, and the layer was put at the interface by hand. The potentials have no explicit long-range electrostatics. PET-MAD's energies favour large dipoles more than r²SCAN's do, so it probably exaggerates differences between layers. The slab's free faces can set its gap. The melt's height is fixed by an assumed volume for each oxide, which the added thickness mostly repeats.", "note": "This is one small glass. Its step scatters from glass to glass by 0.6 to 1.2 V, depending on the layer, so only the mean of many is a prediction. A state's shares are as our DFT code divides it among the atoms, and another division would give other shares.", "caution": "Some of these results are doubtful; see the notes after them.", "zero_of_the_shifts": "The blank only adds HfO₂ to HfO₂, which should shift nothing, yet its vacuum step lies 0.26 ± 0.05 V from that of the stack with no layer, for an unknown cause. So the zero of these shifts is unsure by about that much, and those from the blank were mostly more negative than the measured ones.", "threshold_shift_of_all_cells_V": {"mean": -0.805, "standard_error": 0.084, "cells": 126, "mean_from_the_stack_with_no_layer": -0.534}, "r2SCAN": {"vacuum_step_hafnia_less_silica_eV": -1.914, "slab_gap_eV": 3.207, "highest_filled_state_shares": {"Si": 0.04, "O": 0.95, "Hf": 0.0, "Ra": 0.0, "Dy": 0.01}, "lowest_empty_state_shares": {"Si": 0.0, "O": 0.41, "Hf": 0.58, "Ra": 0.01, "Dy": 0.0}, "threshold_shift_V": 0.001, "largest_force_left_eV_per_angstrom": 0.076, "dopants": {"Dy": {"effective_coordination_number": 4.4, "oxygen_bond_angstrom": 2.242, "share_of_its_oxygens_on_Si": 0.84, "share_of_its_oxygens_on_Hf": 0.47}, "Ra": {"effective_coordination_number": 6.94, "oxygen_bond_angstrom": 2.839, "share_of_its_oxygens_on_Si": 0.21, "share_of_its_oxygens_on_Hf": 0.96}}, "Si_O_Si_bridges": 37, "oxygens_on_one_Si": 22, "O_O_bonds": 0}, "structure_from_the_learned_potentials": {"cell_angstrom": [10.5, 10.5, 30.0], "elements": "Si Si O O O O Si Si O Si Si Si O O Si O O O O O Si Si Si O Si Si O O Si Si O Si O O O O O Si Si O O O O O O O O O O O Si O Si O O O Si O O O Si O O O O O O O O Si Si O O O O O O O O Hf Hf O Hf Hf O O Hf O O Hf Hf O O O Hf O O O O O O O Hf O O Hf Hf Hf Hf O O Hf Hf O O O Hf Hf O O O O O O Hf O O Hf Hf O O O O Hf O O Hf O O O Hf O Hf O O O O O O Ra Ra O Dy O O Ra Dy O Dy O Ra Dy", "tags": "010100010111011111010101011000001110111100011011101101011010000110011010122222112222222112211212121211111112222112212221112122121212211111221111111111111111111111", "positions_angstrom": [[0.085, 1.847, 6.437], [0.983, 8.001, 9.362], [5.733, 1.923, 9.099], [10.002, 2.612, 12.383], [9.48, 2.924, 5.805], [9.494, 8.159, 6.377], [8.336, 3.964, 6.432], [1.042, 9.177, 12.267], [6.788, 7.422, 6.147], [3.474, 1.54, 11.217], [6.864, 2.092, 10.255], [8.336, 0.949, 15.33], [6.843, 3.628, 5.858], [0.224, 8.063, 13.118], [3.987, 5.525, 12.386], [4.003, 4.303, 13.605], [3.915, 0.116, 10.606], [10.008, 5.637, 12.404], [8.656, 5.58, 6.328], [2.965, 0.486, 18.662], [0.212, 9.227, 6.728], [0.515, 1.396, 12.585], [4.4, 2.756, 8.704], [1.049, 1.16, 14.099], [8.275, 7.118, 6.809], [8.796, 6.937, 9.828], [10.459, 10.446, 12.083], [4.267, 8.167, 5.365], [3.259, 9.254, 6.116], [3.869, 7.798, 8.484], [1.657, 8.867, 6.004], [5.261, 3.991, 6.119], [7.542, 4.181, 12.923], [7.932, 5.869, 10.673], [2.908, 5.15, 11.291], [4.216, 2.88, 5.494], [2.397, 9.614, 13.002], [5.125, 9.445, 10.706], [6.963, 4.845, 11.496], [3.626, 2.797, 10.167], [1.594, 2.156, 5.888], [10.28, 0.24, 6.241], [2.362, 7.375, 8.912], [4.61, 8.115, 9.891], [8.17, 7.399, 13.306], [8.092, 7.309, 8.429], [8.352, 1.668, 9.678], [4.156, 1.644, 12.716], [6.734, 3.708, 10.423], [3.715, 9.208, 7.686], [7.952, 6.874, 14.842], [9.024, 8.031, 11.081], [5.203, 6.975, 6.044], [0.653, 6.954, 17.062], [8.313, 3.641, 8.013], [6.548, 9.86, 10.113], [9.529, 7.188, 12.463], [0.012, 2.103, 8.038], [10.399, 6.75, 9.47], [4.516, 6.73, 7.484], [3.172, 1.799, 6.165], [5.078, 5.465, 5.419], [3.427, 1.845, 7.776], [1.842, 1.773, 11.62], [10.107, 3.735, 9.879], [3.462, 0.288, 5.608], [4.916, 3.97, 7.731], [6.925, 1.459, 16.025], [3.593, 6.837, 13.178], [9.313, 2.744, 8.906], [2.671, 3.949, 14.557], [0.502, 9.185, 8.346], [9.029, 2.499, 15.069], [4.336, 4.337, 22.822], [1.859, 2.582, 24.58], [4.668, 6.087, 24.634], [9.918, 2.58, 24.634], [1.859, 6.084, 24.58], [3.724, 7.572, 16.238], [9.451, 4.044, 13.828], [3.225, 9.584, 23.107], [7.108, 9.586, 24.578], [5.813, 7.833, 24.208], [0.562, 4.329, 24.209], [4.336, 0.835, 22.823], [1.808, 7.835, 22.621], [0.561, 7.831, 24.208], [1.406, 9.686, 16.799], [7.97, 0.222, 13.973], [0.564, 0.83, 24.209], [8.476, 9.583, 23.106], [3.157, 2.477, 15.132], [6.068, 3.876, 16.215], [9.588, 0.832, 22.822], [4.095, 4.246, 20.011], [7.058, 7.83, 22.621], [0.435, 1.83, 19.616], [1.859, 9.582, 24.58], [9.364, 0.127, 16.29], [7.11, 6.086, 24.581], [1.226, 3.977, 13.786], [1.294, 8.645, 10.793], [6.909, 2.81, 17.65], [5.657, 2.955, 19.261], [5.723, 5.43, 20.08], [2.418, 7.747, 20.503], [9.205, 0.936, 20.184], [3.224, 6.086, 23.107], [5.811, 0.833, 24.209], [4.667, 9.583, 24.633], [7.106, 2.582, 24.578], [3.032, 0.7, 14.09], [3.471, 9.416, 17.289], [9.919, 6.081, 24.631], [1.808, 4.334, 22.624], [5.293, 9.318, 18.036], [8.475, 2.58, 23.108], [8.475, 6.081, 23.106], [4.665, 2.587, 24.635], [9.025, 8.386, 18.546], [3.113, 2.57, 20.862], [3.171, 5.963, 20.986], [9.586, 4.329, 22.823], [8.492, 2.688, 20.992], [3.225, 2.586, 23.106], [7.058, 0.833, 22.622], [8.357, 9.701, 20.969], [5.81, 4.335, 24.21], [10.135, 8.695, 16.89], [7.056, 4.335, 22.624], [8.08, 4.173, 18.56], [1.808, 0.836, 22.622], [9.586, 7.832, 22.819], [2.467, 6.317, 17.158], [0.646, 7.023, 20.137], [3.161, 9.596, 21.002], [7.393, 4.465, 20.402], [2.967, 7.823, 18.637], [4.337, 7.835, 22.82], [9.918, 9.581, 24.633], [2.001, 0.721, 20.349], [6.361, 6.948, 15.077], [9.516, 8.106, 20.384], [8.563, 6.084, 20.857], [0.385, 9.809, 20.334], [6.735, 1.512, 11.746], [5.474, 9.173, 12.31], [4.026, 10.116, 15.382], [8.637, 7.919, 15.851], [0.853, 1.8, 16.817], [6.411, 7.043, 17.73], [8.715, 5.453, 15.03], [1.014, 4.216, 11.302], [2.93, 4.796, 18.563], [2.513, 4.893, 15.823], [5.706, 0.185, 20.123], [5.949, 2.99, 14.31], [5.562, 5.536, 11.917], [7.682, 10.063, 11.937], [8.015, 1.231, 18.703], [0.496, 4.445, 20.272], [4.738, 8.184, 14.194]]}, "structure_after_r2SCAN": {"cell_angstrom": [10.5, 10.5, 30.0], "elements": "Si Si O O O O Si Si O Si Si Si O O Si O O O O O Si Si Si O Si Si O O Si Si O Si O O O O O Si Si O O O O O O O O O O O Si O Si O O O Si O O O Si O O O O O O O O Si Si O O O O O O O O Hf Hf O Hf Hf O O Hf O O Hf Hf O O O Hf O O O O O O O Hf O O Hf Hf Hf Hf O O Hf Hf O O O Hf Hf O O O O O O Hf O O Hf Hf O O O O Hf O O Hf O O O Hf O Hf O O O O O O Ra Ra O Dy O O Ra Dy O Dy O Ra Dy", "tags": "010100010111011111010101011000001110111100011011101101011010000110011010122222112222222112211212121211111112222112212221112122121212211111221111111111111111111111", "positions_angstrom": [[0.085, 1.847, 6.437], [1.014, 8.057, 9.402], [5.733, 1.923, 9.099], [9.894, 2.91, 12.359], [9.48, 2.924, 5.805], [9.494, 8.159, 6.377], [8.336, 3.964, 6.432], [1.014, 9.436, 12.232], [6.788, 7.422, 6.147], [3.426, 1.724, 11.236], [6.848, 2.187, 10.246], [8.059, 1.424, 15.364], [6.843, 3.628, 5.858], [0.166, 8.344, 13.09], [3.849, 5.788, 12.243], [3.791, 4.665, 13.54], [3.848, 0.273, 10.648], [9.854, 5.949, 12.376], [8.656, 5.58, 6.328], [2.553, 1.168, 18.55], [0.212, 9.227, 6.728], [0.384, 1.671, 12.543], [4.4, 2.756, 8.704], [0.837, 1.468, 14.086], [8.275, 7.118, 6.809], [8.781, 7.05, 9.848], [10.418, 10.692, 12.011], [4.267, 8.167, 5.365], [3.259, 9.254, 6.116], [3.869, 7.798, 8.484], [1.657, 8.867, 6.004], [5.261, 3.991, 6.119], [7.378, 4.397, 12.874], [7.845, 6.04, 10.684], [2.784, 5.349, 11.158], [4.216, 2.88, 5.494], [2.325, 9.908, 13.042], [5.058, 9.586, 10.696], [6.842, 4.986, 11.411], [3.634, 2.917, 10.144], [1.594, 2.156, 5.888], [10.28, 0.24, 6.241], [2.362, 7.375, 8.912], [4.568, 8.224, 9.896], [8.083, 7.868, 13.236], [8.092, 7.309, 8.429], [8.344, 1.721, 9.719], [4.102, 1.926, 12.732], [6.727, 3.818, 10.347], [3.715, 9.208, 7.686], [7.745, 7.306, 14.746], [8.984, 8.24, 10.999], [5.203, 6.975, 6.044], [0.372, 7.44, 16.968], [8.313, 3.641, 8.013], [6.5, 9.982, 10.147], [9.444, 7.51, 12.437], [0.012, 2.103, 8.038], [10.413, 6.809, 9.593], [4.516, 6.73, 7.484], [3.172, 1.799, 6.165], [5.078, 5.465, 5.419], [3.427, 1.845, 7.776], [1.801, 1.999, 11.678], [10.104, 3.787, 9.825], [3.462, 0.288, 5.608], [4.916, 3.97, 7.731], [6.664, 2.067, 15.991], [3.486, 7.156, 12.953], [9.313, 2.744, 8.906], [2.474, 4.388, 14.522], [0.502, 9.185, 8.346], [8.848, 2.91, 15.071], [3.949, 5.147, 22.75], [1.472, 3.391, 24.507], [4.281, 6.896, 24.561], [9.531, 3.389, 24.562], [1.472, 6.894, 24.508], [3.51, 8.119, 16.219], [9.272, 4.381, 13.784], [2.838, 10.393, 23.034], [6.721, 10.395, 24.506], [5.426, 8.642, 24.136], [0.175, 5.138, 24.137], [3.949, 1.644, 22.75], [1.421, 8.644, 22.549], [0.174, 8.64, 24.136], [1.132, 10.196, 16.691], [7.72, 0.613, 14.047], [0.177, 1.639, 24.137], [8.089, 10.392, 23.034], [2.944, 2.914, 15.101], [5.725, 4.448, 16.09], [9.201, 1.641, 22.749], [3.752, 4.998, 19.982], [6.671, 8.64, 22.549], [0.079, 2.603, 19.528], [1.472, 10.392, 24.507], [9.031, 0.612, 16.382], [6.723, 6.895, 24.509], [1.026, 4.359, 13.768], [1.323, 8.801, 10.796], [6.563, 3.533, 17.592], [5.289, 3.728, 19.191], [5.362, 6.211, 20.003], [2.072, 8.51, 20.412], [8.859, 1.73, 20.13], [2.838, 6.896, 23.035], [5.424, 1.642, 24.137], [4.28, 10.392, 24.561], [6.719, 3.392, 24.506], [2.83, 1.124, 14.078], [3.176, 9.992, 17.256], [9.532, 6.89, 24.559], [1.421, 5.143, 22.551], [4.909, 9.949, 18.144], [8.088, 3.39, 23.035], [8.088, 6.89, 23.034], [4.278, 3.396, 24.562], [8.738, 8.979, 18.471], [2.763, 3.323, 20.803], [2.827, 6.749, 20.925], [9.199, 5.138, 22.75], [8.137, 3.492, 20.924], [2.838, 3.395, 23.034], [6.671, 1.642, 22.55], [7.985, 10.489, 20.898], [5.423, 5.144, 24.138], [9.864, 9.205, 16.812], [6.669, 5.144, 22.551], [7.66, 4.993, 18.459], [1.421, 1.645, 22.549], [9.2, 8.641, 22.747], [2.202, 6.869, 17.056], [0.287, 7.805, 20.154], [2.788, 10.373, 20.937], [7.032, 5.267, 20.321], [2.552, 8.435, 18.543], [3.95, 8.644, 22.748], [9.531, 10.39, 24.561], [1.639, 1.493, 20.237], [6.155, 7.426, 14.928], [9.159, 8.879, 20.33], [8.183, 6.887, 20.794], [0.004, 10.594, 20.27], [6.663, 1.667, 11.74], [5.393, 9.368, 12.31], [3.834, 10.605, 15.373], [8.415, 8.336, 15.786], [0.605, 2.342, 16.735], [6.207, 7.77, 17.637], [8.497, 5.868, 14.884], [0.832, 4.558, 11.271], [2.577, 5.461, 18.535], [2.332, 5.408, 15.737], [5.303, 1.016, 20.105], [5.701, 3.373, 14.262], [5.413, 5.649, 11.769], [7.536, 10.22, 12.045], [7.67, 2.014, 18.661], [0.111, 5.215, 20.148], [4.419, 8.559, 14.131]]}, "notes_on_the_results": {"known_limit": "Where our DFT code holds a lanthanide's 4f shell in the core, it uses pslibrary's PAW files with an added f projector. That projector was set by agreement with VASP, so a repeat in VASP isn't wholly independent. "}, "run_times": ["melt and quench of 2 cells with the learned potential PET-MAD, 64 runs (162 atoms): 3,016 to 5,166 s each on 4 vCPUs (AMD EPYC, Intel Xeon).", "r²SCAN relaxation in our DFT code, 126 runs (162 atoms): 286 to 3,027 s each on 16 vCPUs (AMD EPYC, Intel Xeon).", "HSE06 single point in our DFT code, 4 runs (162 atoms): 567 to 840 s each on 16 vCPUs (AMD EPYC)."]}